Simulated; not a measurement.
{"formula": "CaY5Zn6", "space_group": "Cmmm", "property": "relaxed structure and formation energy", "method": {"name": "r²SCAN", "program": "dft", "known_error": "On alloys and other crystals with few anions or none in our tests, it missed measured formation enthalpies by 0.05 eV per atom and volumes by 1.5% on average. Its competing phases and elements may have used any of our builds. Put on one zero, their energies agreed within 0.13 meV per atom in nine of ten, but about one magnetic run in fifty ended in another state."}, "notes": ["A learned potential took the relaxation's first steps, and DFT finished it. No distortion of lower symmetry was looked for, except any that an order of spins or orbitals brings, so the crystal may be unstable against one.", "The hull is built from a list of measured and predicted phases of these elements, in the same method. Most of those were relaxed by a learned potential and then loosely by DFT, which in a few left the potential's cell as it was.", "In our tests the cohesive energies of 22 transition metals missed by 0.4 eV per atom on average, and a compound carries its elements' errors in proportion.", "The states at the Fermi level are averaged over about 0.1 eV.", "A label such as Y1 counts that element's sites, in the structure's order.", "The formation energy is relative to fcc Ca, hcp Y (ferromagnetic in r²SCAN, unlike the real metal; the moments lower that metal by about 40 meV per Y atom) and hcp Zn.", "Our list of phases has no other structure of this formula, so none was compared."], "structure": {"cell": {"a": 5.069, "b": 15.183, "c": 7.121}, "sites": [["Ca", "2a", 0, 0, 0], ["Y", "2d", 0, 0, 0.5], ["Y", "4i", 0, 0.3356, 0], ["Y", "4j", 0, 0.3336, 0.5], ["Zn", "4l", 0, 0.5, 0.2613], ["Zn", "8n", 0, 0.1698, 0.2522]], "relaxed_in": "r²SCAN", "before_relaxation": {"source": "a calculated one from the Alexandria database", "space_group": "Cmmm", "cell": {"a": 5.09, "b": 15.257, "c": 7.166}, "sites": [["Ca", "2a", 0, 0, 0], ["Y", "2d", 0, 0, 0.5], ["Y", "4i", 0, 0.3349, 0], ["Y", "4j", 0, 0.3338, 0.5], ["Zn", "4l", 0, 0.5, 0.2596], ["Zn", "8n", 0, 0.1697, 0.2532]]}}, "values": {"formation_energy_eV_per_atom": -0.364, "energy_above_hull_meV_per_atom": 6, "cohesive_energy_eV_per_atom": 2.99, "band_gap_eV": 0.0, "states_at_fermi_level_per_eV_per_atom": 0.71, "unenhanced_sommerfeld_coefficient_mJ_per_K2_per_mol_of_atoms": 1.68, "density_g_per_cm3": 5.31, "volume_Å3_per_atom": 22.84, "magnetic_order": "none", "dimensions_of_bonding": 3, "is_polar": false, "nearest_neighbours_Å": {"Y–Zn": 3.05, "Ca–Zn": 3.14}, "neighbours": {"Ca": "8 Zn at 3.14 Å and 6 Y at 3.56 Å", "Y1": "8 Zn (4 at 3.05 and 4 at 3.12 Å), 2 Ca at 3.56 Å and 4 Y at 3.58 Å", "Y2": "8 Zn (2 at 3.09 and 6 at 3.11 Å), 2 Ca at 3.56 Å and 4 Y (2 at 3.56 and 2 at 3.63 Å)", "Y3": "8 Zn (4 at 3.05 and 4 at 3.09 Å) and 6 Y (2 at 3.56, 2 at 3.58 and 2 at 3.59 Å)", "Zn1": "6 Y (4 at 3.05 and 2 at 3.11 Å) and 2 Ca at 3.14 Å", "Zn2": "7 Y at 3.05 to 3.12 Å and 1 Ca at 3.14 Å"}, "shortest_distances_of_other_pairs_Å": {"Zn–Zn": 3.4}, "lowest_mixture_of_other_formulas": [{"formula": "YZn", "space_group": "Pm-3m", "share_of_atoms": 0.667, "formation_energy_eV_per_atom": -0.385, "structure_is_from": "the Materials Project"}, {"formula": "YZn2", "space_group": "Imma", "share_of_atoms": 0.25, "formation_energy_eV_per_atom": -0.453, "structure_is_by_analogy": true}, {"formula": "Ca", "share_of_atoms": 0.083}], "energy_above_that_mixture_meV_per_atom": 6}, "notes_on_the_results": {"notes": ["The relaxed crystal is itself among the listed phases, one from Alexandria.", "No lower state came from starting with parallel or opposed spins."]}, "run_times": {"relaxation_and_ground_state": ["The learned potential PET-MAD, first guess at the structure, which DFT may not use (12 atoms): 15 s on 4 vCPUs (AMD EPYC).", "r²SCAN single point, 10 runs (12 atoms): from 10 s (144 k-points, light settings) to 38 s (144 k-points, spin-polarised, light settings) on 4 vCPUs (AMD EPYC), summing to 4.3 min.", "r²SCAN single point (12 atoms, 320 k-points): 8 s on 16 vCPUs (AMD EPYC).", "r²SCAN relaxation (12 atoms, 144 k-points, 4 steps): 11 s on 16 vCPUs (AMD EPYC).", "r²SCAN single point with band energies (12 atoms, 160 k-points, bands at 152 k-points): 18 s on 16 vCPUs (AMD EPYC).", "Together these used 28 vCPU-minutes."]}}